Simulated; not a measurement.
{"formula": "Nb2V3Mo6", "space_group": "C2/m", "property": "electric field gradients and quadrupole couplings", "method": {"name": "r²SCAN", "program": "dft", "known_error": "In our tests on 74 crystals, 83 quadrupole couplings of various elements lay typically 10% from the measured ones, and within 25% four times in five, though small ones can be far off."}, "notes": ["The gradients are for atoms at rest. Vzz is the tensor's principal value of largest size. A coupling is the size of eQVzz/h, for the isotope's tabulated quadrupole moment Q (Stone, IAEA, INDC(NDS)-0833, 2021). A site's number counts its element's sites in the structure's order."], "caution": "Some of these results are doubtful; see the notes after them.", "structure": {"cell": {"a": 28.148, "b": 4.393, "c": 2.738, "beta": 93.75}, "sites": [["Nb", "4i", 0.4533, 0, 0.6349], ["V", "2a", 0, 0, 0], ["V", "4i", 0.1835, 0, 0.453], ["Mo", "4i", 0.0942, 0, 0.7275], ["Mo", "4i", 0.272, 0, 0.1807], ["Mo", "4i", 0.3603, 0, 0.9153]], "relaxed_in": "r²SCAN", "starting_structure": "a calculated one from the Alexandria database"}, "values": {"sites": {"Nb": {"Vzz_1e21_V_per_m2": 2.06, "asymmetry": 0.17, "Vzz_axis": "along c (towards a neighbouring Nb)", "isotope": "93Nb", "quadrupole_coupling_size_MHz": 15.9, "highest_NQR_line_MHz": 2.64}, "V1": {"Vzz_1e21_V_per_m2": 0.86, "asymmetry": 0.25, "isotope": "51V", "quadrupole_coupling_size_MHz": 1.08, "highest_NQR_line_MHz": 0.231}, "V2": {"Vzz_1e21_V_per_m2": -0.32, "asymmetry": 0.88, "isotope": "51V", "quadrupole_coupling_size_MHz": 0.4, "highest_NQR_line_MHz": 0.078}, "Mo1": {"Vzz_1e21_V_per_m2": null}, "Mo2": {"Vzz_1e21_V_per_m2": 0.75, "asymmetry": 0.98, "isotope": "95Mo", "quadrupole_coupling_size_MHz": 0.397, "highest_NQR_line_MHz": 0.105}, "Mo3": {"Vzz_1e21_V_per_m2": -1.1, "asymmetry": 0.21, "isotope": "95Mo", "quadrupole_coupling_size_MHz": 0.587, "highest_NQR_line_MHz": 0.175}}}, "ground_state": {"method": "r²SCAN", "program": "dft", "energy_above_hull_meV_per_atom": 60, "magnetic_order": "none"}, "notes_on_the_results": {"notes": ["In 10²¹ V/m², Vzz comes out as −0.88 (asymmetry 0.82) at Mo1. That isn't given as a value, since it changes much with the k-points.", "At Nb, a coarser mesh of k-points changes the gradient by 14%.", "By Löwdin's projections, Nb's d orbitals hold 4.44 electrons, and dxy + dx²−y² − (dxz + dyz)/2 − dz² is −0.03, with z along the axis of Vzz. These counts move charge from anions to cations, so they compare only between sites with like neighbours, and to about 0.03 electron. A positive imbalance makes Vzz more positive, but uneven p orbitals, which aren't counted, often outweigh it.", "At V1, V2, Mo2 and Mo3, a coarser mesh of k-points may change the gradient by up to a quarter, or by 0.04 × 10²¹ V/m² where it is small.", "Where the asymmetry is near 1, Vzz's sign and axis say little."]}, "run_times": {"this_property": ["r²SCAN single point with electric field gradients, 2 runs (11 atoms): 17 s (540 k-points) and 32 s (1,152 k-points) on 16 vCPUs (AMD EPYC).", "r²SCAN single point (11 atoms, 540 k-points): 24 s on 16 vCPUs (AMD EPYC).", "Together these used 19 vCPU-minutes."]}}